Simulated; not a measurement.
{"material": "CuZn(110) on O-ended PtCoO₂(0001) (delafossite structure)", "family": "metal films on ceramics with which they would react", "design": {"metal": "CuZn(110)", "substrate": "PtCoO2(0001):O"}, "interface": "CuZn(110) on O-ended PtCoO₂(0001) (delafossite structure)", "metal_structure": "caesium chloride", "model": "A clean film on a clean face, at 0 K. It is strained to a common cell with at least six of its atoms to a layer, and never to a smaller one or a multiple of that, even where the two lattices match, so it usually meets the face at many different sites. The work of adhesion is the work to part them, or twice the metal's surface energy if that is less. The contact angle follows from it by the Young–Dupré equation.", "method": "r²SCAN+rVV10 with PAW at 450 eV, in the DFT code. The learned potential PET-MAD searched for the face's reconstruction and the film's placing, and DFT relaxed the lowest that it found, with the ceramic's lower half held and the film's outer layers rigid. There is no dipole correction. Each material's crystal and surface energy, and an insulator's band edges, were calculated once beforehand, and aren't among this design's timed runs.", "check_against_measurements": {"summary": "This method failed its check. On 45 pairs that would react, changes in the work of adhesion were 1.3 J/m² from those of liquid drops, mostly read at second hand, where 0.45 was allowed and predicting none gives 0.94. Under half of the large changes had the right sign. The drops' works were divided by 0.78, for temperature. A real drop lies on the products of its reaction, while this film lies on the unreacted crystal. The angle was not scored, and the height and any barrier are unchecked.", "properties": {}}, "warnings": ["This face's ending names its highest atoms, or an ionic crystal's highest cation, which needn't make up its whole outer plane.", "The film is perfectly ordered, and none of its elements is let gather at a face. Its contact angle is only formal."], "caution": "Some of these results are doubtful; see the notes after them.", "work_of_adhesion_J_per_m2": 2.83, "work_to_part_J_per_m2": 2.83, "work_to_part_before_sides_relax_J_per_m2": 3.27, "work_to_part_by_PET_MAD_J_per_m2": 2.14, "given_back_as_sides_relax_J_per_m2": {"film": 0.12, "ceramic": 0.32}, "contact_angle_degrees": 41, "metal_surface_energy_J_per_m2": 1.61, "ceramic_surface_energy_mean_of_both_faces_J_per_m2": 2.87, "first_layer_above_highest_ceramic_atom_angstrom": 1.92, "first_layer_to_nearest_ceramic_atom": {"Cu–Pt": {"least_angstrom": 6.0, "mean_angstrom": 6.1, "film_atoms": 6, "film_atoms_near_the_least": 6, "near_means_within_angstrom": 0.35}, "Cu–O": {"least_angstrom": 2.02, "mean_angstrom": 2.2, "film_atoms": 6, "film_atoms_near_the_least": 4, "near_means_within_angstrom": 0.35}, "Cu–Co": {"least_angstrom": 3.13, "mean_angstrom": 3.24, "film_atoms": 6, "film_atoms_near_the_least": 6, "near_means_within_angstrom": 0.35}, "Zn–Pt": {"least_angstrom": 5.83, "mean_angstrom": 5.93, "film_atoms": 6, "film_atoms_near_the_least": 6, "near_means_within_angstrom": 0.35}, "Zn–O": {"least_angstrom": 1.96, "mean_angstrom": 2.03, "film_atoms": 6, "film_atoms_near_the_least": 6, "near_means_within_angstrom": 0.35}, "Zn–Co": {"least_angstrom": 2.85, "mean_angstrom": 3.09, "film_atoms": 6, "film_atoms_near_the_least": 5, "near_means_within_angstrom": 0.35}}, "in_the_top_angstrom_of_a_cell_of_the_bare_face": "1 O and 1 Co", "area_angstrom2": 68.4, "film_principal_strains": [-0.0127, -0.0327], "angle_as_laid_between_film_shortest_in_plane_bond_and_face_shortest_repeat_degrees": 19.1, "k_mesh": [5, 2, 1], "crystals": ["PtCoO₂ is indexed in R-3m, with a = 2.811 Å, c = 17.763 Å, as DFT relaxed it. It started from the Materials Project's entry mp-19210, which PET-MAD relaxed first.", "CuZn is indexed in Pm-3m, with a = 2.906 Å, as DFT relaxed it. It started from the Crystallography Open Database's entry 9008814, which PET-MAD relaxed first."], "structure_relaxed_by_PET_MAD": {"cell_angstrom": [[0.0, 4.869, 0.0], [-14.057, 0.0, 0.0], [0.0, 0.0, 29.117]], "elements": ["Pt", "Pt", "Pt", "Pt", "Pt", "Pt", "Pt", "Pt", "Pt", "Pt", "O", "O", "O", "O", "O", "O", "O", "O", "O", "O", "Co", "Co", "Co", "Co", "Co", "Co", "Co", "Co", "Co", "Co", "O", "O", "O", "O", "O", "O", "O", "O", "O", "O", "Pt", "Pt", "Pt", "Pt", "Pt", "Pt", "Pt", "Pt", "Pt", "Pt", "O", "O", "O", "O", "O", "O", "O", "O", "O", "O", "Co", "Co", "Co", "Co", "Co", "Co", "Co", "Co", "Co", "Co", "O", "O", "O", "O", "O", "O", "O", "O", "O", "O", "Zn", "Zn", "Zn", "Zn", "Zn", "Zn", "Cu", "Cu", "Cu", "Cu", "Cu", "Cu", "Zn", "Zn", "Zn", "Zn", "Zn", "Zn", "Cu", "Cu", "Cu", "Cu", "Cu", "Cu", "Zn", "Zn", "Zn", "Zn", "Zn", "Zn", "Cu", "Cu", "Cu", "Cu", "Cu", "Cu", "Zn", "Zn", "Zn", "Zn", "Zn", "Zn", "Cu", "Cu", "Cu", "Cu", "Cu", "Cu"], "positions_angstrom": [[-9.838, 0.805, 5.5], [-11.243, 3.24, 5.5], [-7.026, 0.805, 5.5], [-8.432, 3.24, 5.5], [-4.215, 0.805, 5.5], [-5.621, 3.24, 5.5], [-1.404, 0.805, 5.5], [-2.809, 3.24, 5.5], [-12.649, 0.805, 5.5], [-14.055, 3.24, 5.5], [-9.839, 0.812, 7.541], [-11.245, 3.247, 7.541], [-7.028, 0.812, 7.541], [-8.433, 3.247, 7.541], [-4.216, 0.812, 7.541], [-5.622, 3.247, 7.541], [-1.405, 0.812, 7.541], [-2.811, 3.247, 7.541], [-12.65, 0.812, 7.541], [-14.056, 3.247, 7.541], [-11.245, 0.0, 8.509], [-12.65, 2.435, 8.509], [-8.433, 0.0, 8.509], [-9.839, 2.435, 8.509], [-5.622, 0.0, 8.509], [-7.028, 2.435, 8.509], [-2.811, 0.0, 8.509], [-4.216, 2.435, 8.509], [-14.056, 0.0, 8.509], [-1.405, 2.435, 8.509], [-11.245, 1.623, 9.483], [-12.651, 4.058, 9.483], [-8.434, 1.623, 9.483], [-9.84, 4.058, 9.483], [-5.623, 1.623, 9.483], [-7.028, 4.058, 9.483], [-2.811, 1.623, 9.483], [-4.217, 4.058, 9.483], [0.0, 1.623, 9.483], [-1.406, 4.058, 9.483], [-11.249, 1.613, 11.488], [-12.655, 4.05, 11.489], [-8.441, 1.616, 11.486], [-9.845, 4.048, 11.489], [-5.626, 1.616, 11.481], [-7.035, 4.052, 11.483], [-2.814, 1.629, 11.49], [-4.216, 4.054, 11.488], [-0.002, 1.62, 11.488], [-1.41, 4.057, 11.492], [-11.248, 1.602, 13.489], [-12.652, 4.047, 13.49], [-8.442, 1.611, 13.488], [-9.845, 4.041, 13.491], [-5.63, 1.615, 13.472], [-7.037, 4.05, 13.478], [-2.813, 1.643, 13.494], [-4.214, 4.052, 13.488], [-14.054, 1.625, 13.488], [-1.412, 4.059, 13.499], [-9.838, 0.791, 14.446], [-11.25, 3.22, 14.453], [-7.031, 0.802, 14.44], [-8.437, 3.236, 14.451], [-4.223, 0.815, 14.435], [-5.628, 3.236, 14.431], [-1.404, 0.816, 14.446], [-2.82, 3.256, 14.478], [-12.661, 0.804, 14.453], [-14.055, 3.247, 14.455], [-11.274, -0.031, 15.444], [-12.637, 2.412, 15.468], [-8.401, -0.006, 15.465], [-9.841, 2.423, 15.469], [-5.609, -0.017, 15.404], [-7.037, 2.429, 15.41], [-2.822, 0.053, 15.465], [-4.261, 2.414, 15.462], [-14.077, 0.006, 15.466], [-1.398, 2.436, 15.448], [-5.297, 4.657, 17.316], [-2.716, 5.948, 17.234], [-7.356, 7.448, 17.326], [-12.058, 4.49, 17.274], [-9.966, 6.106, 17.177], [-14.664, 7.577, 17.275], [-4.884, 7.086, 17.429], [-2.875, 3.596, 17.655], [-7.79, 5.014, 17.439], [-12.322, 6.959, 17.466], [-9.778, 3.578, 17.637], [-14.394, 5.116, 17.467], [-6.326, 6.029, 19.406], [-3.999, 7.634, 19.614], [-8.619, 4.364, 19.612], [-13.333, 6.018, 19.521], [-11.047, 7.63, 19.537], [-15.649, 4.408, 19.539], [-3.97, 5.211, 19.355], [-15.715, 6.819, 19.37], [-6.298, 3.595, 19.331], [-10.946, 5.215, 19.352], [-8.691, 6.792, 19.327], [-13.351, 3.587, 19.3], [-5.137, 4.38, 21.562], [-2.794, 6.004, 21.562], [-7.48, 7.627, 21.562], [-12.166, 4.38, 21.562], [-9.823, 6.004, 21.562], [-14.508, 7.627, 21.562], [-5.137, 6.815, 21.562], [-2.794, 3.569, 21.562], [-7.48, 5.192, 21.562], [-12.166, 6.815, 21.562], [-9.823, 3.569, 21.562], [-14.508, 5.192, 21.562], [-6.308, 6.004, 23.617], [-3.966, 7.627, 23.617], [-8.651, 4.38, 23.617], [-13.337, 6.004, 23.617], [-10.994, 7.627, 23.617], [-15.68, 4.38, 23.617], [-3.966, 5.192, 23.617], [-15.68, 6.815, 23.617], [-6.308, 3.569, 23.617], [-10.994, 5.192, 23.617], [-8.651, 6.815, 23.617], [-13.337, 3.569, 23.617]]}, "structure_relaxed_by_DFT": {"cell_angstrom": [[0.0, 4.869, 0.0], [-14.057, 0.0, 0.0], [0.0, 0.0, 29.117]], "elements": ["Pt", "Pt", "Pt", "Pt", "Pt", "Pt", "Pt", "Pt", "Pt", "Pt", "O", "O", "O", "O", "O", "O", "O", "O", "O", "O", "Co", "Co", "Co", "Co", "Co", "Co", "Co", "Co", "Co", "Co", "O", "O", "O", "O", "O", "O", "O", "O", "O", "O", "Pt", "Pt", "Pt", "Pt", "Pt", "Pt", "Pt", "Pt", "Pt", "Pt", "O", "O", "O", "O", "O", "O", "O", "O", "O", "O", "Co", "Co", "Co", "Co", "Co", "Co", "Co", "Co", "Co", "Co", "O", "O", "O", "O", "O", "O", "O", "O", "O", "O", "Zn", "Zn", "Zn", "Zn", "Zn", "Zn", "Cu", "Cu", "Cu", "Cu", "Cu", "Cu", "Zn", "Zn", "Zn", "Zn", "Zn", "Zn", "Cu", "Cu", "Cu", "Cu", "Cu", "Cu", "Zn", "Zn", "Zn", "Zn", "Zn", "Zn", "Cu", "Cu", "Cu", "Cu", "Cu", "Cu", "Zn", "Zn", "Zn", "Zn", "Zn", "Zn", "Cu", "Cu", "Cu", "Cu", "Cu", "Cu"], "positions_angstrom": [[-9.838, 0.805, 5.5], [-11.243, 3.24, 5.5], [-7.026, 0.805, 5.5], [-8.432, 3.24, 5.5], [-4.215, 0.805, 5.5], [-5.621, 3.24, 5.5], [-1.404, 0.805, 5.5], [-2.809, 3.24, 5.5], [-12.649, 0.805, 5.5], [-14.055, 3.24, 5.5], [-9.839, 0.812, 7.541], [-11.245, 3.247, 7.541], [-7.028, 0.812, 7.541], [-8.433, 3.247, 7.541], [-4.216, 0.812, 7.541], [-5.622, 3.247, 7.541], [-1.405, 0.812, 7.541], [-2.811, 3.247, 7.541], [-12.65, 0.812, 7.541], [-14.056, 3.247, 7.541], [-11.245, 0.0, 8.509], [-12.65, 2.435, 8.509], [-8.433, 0.0, 8.509], [-9.839, 2.435, 8.509], [-5.622, 0.0, 8.509], [-7.028, 2.435, 8.509], [-2.811, 0.0, 8.509], [-4.216, 2.435, 8.509], [-14.056, 0.0, 8.509], [-1.405, 2.435, 8.509], [-11.245, 1.623, 9.483], [-12.651, 4.058, 9.483], [-8.434, 1.623, 9.483], [-9.84, 4.058, 9.483], [-5.623, 1.623, 9.483], [-7.028, 4.058, 9.483], [-2.811, 1.623, 9.483], [-4.217, 4.058, 9.483], [0.0, 1.623, 9.483], [-1.406, 4.058, 9.483], [-11.241, 1.615, 11.474], [-12.649, 4.052, 11.473], [-8.437, 1.617, 11.476], [-9.838, 4.054, 11.476], [-5.623, 1.62, 11.471], [-7.03, 4.056, 11.472], [-2.81, 1.636, 11.479], [-4.21, 4.056, 11.476], [0.003, 1.624, 11.473], [-1.408, 4.062, 11.478], [-11.236, 1.602, 13.468], [-12.644, 4.048, 13.464], [-8.44, 1.611, 13.472], [-9.838, 4.048, 13.474], [-5.624, 1.617, 13.459], [-7.034, 4.054, 13.462], [-2.808, 1.651, 13.478], [-4.204, 4.054, 13.472], [-14.05, 1.628, 13.462], [-1.411, 4.064, 13.476], [-9.834, 0.795, 14.436], [-11.244, 3.223, 14.43], [-7.028, 0.803, 14.428], [-8.433, 3.238, 14.435], [-4.215, 0.818, 14.424], [-5.621, 3.24, 14.418], [-1.397, 0.822, 14.429], [-2.812, 3.26, 14.46], [-12.653, 0.805, 14.424], [-14.049, 3.251, 14.427], [-11.279, -0.035, 15.424], [-12.633, 2.413, 15.425], [-8.401, -0.004, 15.442], [-9.842, 2.422, 15.457], [-5.601, -0.016, 15.396], [-7.037, 2.435, 15.401], [-2.81, 0.056, 15.452], [-4.255, 2.419, 15.442], [-14.07, 0.009, 15.424], [-1.375, 2.448, 15.427], [-5.31, 4.613, 17.321], [-2.715, 5.904, 17.276], [-7.352, 7.486, 17.334], [-12.024, 4.526, 17.292], [-9.959, 6.152, 17.24], [-14.699, 7.551, 17.299], [-4.899, 7.038, 17.405], [-2.906, 3.557, 17.584], [-7.772, 5.054, 17.408], [-12.339, 6.99, 17.407], [-9.761, 3.622, 17.574], [-14.372, 5.098, 17.409], [-6.328, 6.031, 19.351], [-3.999, 7.631, 19.57], [-8.628, 4.377, 19.565], [-13.338, 6.022, 19.467], [-11.048, 7.644, 19.47], [-15.657, 4.398, 19.465], [-3.977, 5.201, 19.35], [-15.728, 6.812, 19.396], [-6.303, 3.596, 19.362], [-10.95, 5.223, 19.381], [-8.687, 6.813, 19.335], [-13.353, 3.59, 19.294], [-5.141, 4.384, 21.51], [-2.798, 6.007, 21.51], [-7.484, 7.63, 21.51], [-12.169, 4.384, 21.51], [-9.827, 6.007, 21.51], [-14.512, 7.63, 21.51], [-5.141, 6.819, 21.51], [-2.798, 3.572, 21.51], [-7.484, 5.196, 21.51], [-12.169, 6.819, 21.51], [-9.826, 3.572, 21.51], [-14.512, 5.196, 21.51], [-6.312, 6.007, 23.565], [-3.97, 7.63, 23.565], [-8.655, 4.384, 23.565], [-13.341, 6.007, 23.565], [-10.998, 7.63, 23.565], [-15.684, 4.384, 23.565], [-3.97, 5.196, 23.565], [-15.684, 6.819, 23.565], [-6.312, 3.572, 23.565], [-10.998, 5.196, 23.565], [-8.655, 6.819, 23.565], [-13.341, 3.572, 23.565]]}, "notes_on_the_results": {"known_limit": "There is no Hubbard U, and no spin unless the metal is a magnet, so the oxide's metal ions at the cut face may be poorly described. ", "warnings": ["By PET-MAD's energies of known phases, these two would react, by 0.24 eV an atom. This is their contact before any new phase has grown."]}, "run_times": ["search of a film's placings with PET-MAD (128 atoms): 179 s on 16 vCPUs (AMD EPYC).", "r²SCAN+rVV10 relaxation of a slab, 5 runs (48 to 128 atoms): 38 to 380 s each on 16 vCPUs (AMD EPYC)."]}